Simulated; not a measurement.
{"formula": "Hg2TeO5", "space_group": "Pna2_1", "property": "electric field gradients and quadrupole couplings", "method": {"name": "r²SCAN", "program": "dft", "known_error": "These runs use's own PAW data, which differ from the ground state's."}, "notes": ["The gradients are for atoms at rest. Vzz is the tensor's principal value of largest size. A coupling is the size of eQVzz/h, for the isotope's tabulated quadrupole moment Q (Stone, IAEA, INDC(NDS)-0833, 2021). A site's number counts its element's sites in the structure's order.", "Spin–orbit coupling is left out, which can move the gradients at and beside Hg and Te. In our tests it moved some heavy elements' by next to nothing, and Bi's in Bi₂Se₃ by over half."], "caution": "Some of these results are doubtful; see the notes after them.", "structure": {"cell": {"a": 7.379, "b": 5.918, "c": 10.005}, "sites": [["Hg", "4a", 0.0219, 0.2337, 0], ["Hg", "4a", 0.2334, 0.2216, 0.3398], ["Te", "4a", 0.1366, 0.7424, 0.1667], ["O", "4a", 0.0601, 0.0445, 0.217], ["O", "4a", 0.0935, 0.8433, 0.9836], ["O", "4a", 0.1151, 0.3702, 0.666], ["O", "4a", 0.1666, 0.6553, 0.3493], ["O", "4a", 0.216, 0.4566, 0.1052]], "relaxed_in": "r²SCAN", "starting_structure": "a measured one from the Crystallography Open Database"}, "values": {"sites": {"Hg1": {"Vzz_1e21_V_per_m2": 34.4, "asymmetry": 0.61, "Vzz_axis": "at 86° to its shortest bond (to O)", "isotope": "201Hg", "quadrupole_coupling_size_MHz": 322, "highest_NQR_line_MHz": 171}, "Hg2": {"Vzz_1e21_V_per_m2": -51.9, "asymmetry": 0.26, "Vzz_axis": "towards a neighbouring O", "isotope": "201Hg", "quadrupole_coupling_size_MHz": 486, "highest_NQR_line_MHz": 246}, "Te": {"Vzz_1e21_V_per_m2": 15.5, "asymmetry": 0.36}, "O1": {"Vzz_1e21_V_per_m2": 11.2, "asymmetry": 0.86, "isotope": "17O", "quadrupole_coupling_size_MHz": 6.91, "highest_NQR_line_MHz": 1.87}, "O2": {"Vzz_1e21_V_per_m2": -11.3, "asymmetry": 0.81, "isotope": "17O", "quadrupole_coupling_size_MHz": 6.99, "highest_NQR_line_MHz": 1.91}, "O3": {"Vzz_1e21_V_per_m2": 13.8, "asymmetry": 0.57, "isotope": "17O", "quadrupole_coupling_size_MHz": 8.51, "highest_NQR_line_MHz": 2.42}, "O4": {"Vzz_1e21_V_per_m2": 11.7, "asymmetry": 0.73, "isotope": "17O", "quadrupole_coupling_size_MHz": 7.24, "highest_NQR_line_MHz": 2.0}, "O5": {"Vzz_1e21_V_per_m2": 12.5, "asymmetry": 0.46, "isotope": "17O", "quadrupole_coupling_size_MHz": 7.76, "highest_NQR_line_MHz": 2.24}}}, "ground_state": {"method": "r²SCAN", "program": "dft", "energy_above_hull_meV_per_atom": 10, "magnetic_order": "none"}, "notes_on_the_results": {"notes": ["We haven't compared a gradient at Hg1 and Hg2 with measurement, so the known error doesn't cover it.", "Where the asymmetry is near 1, Vzz's sign and axis say little.", "The remaining notes are on the crystal's structure and ground state.", "At its size, the gap in r²SCAN is typically 20 to 40% too narrow, by our tests, and can be under half the real one."]}, "run_times": {"this_property": ["r²SCAN single point with electric field gradients (32 atoms, 90 k-points): 1.8 min on 4 vCPUs (Intel Xeon)."]}}